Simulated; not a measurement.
{"formula": "Mn3NiPt12", "space_group": "P4/mmm", "property": "relaxed structure and formation energy", "method": {"name": "r²SCAN", "program": "our DFT code", "known_error": "On magnetic metals in our tests, it missed measured formation enthalpies by 0.08 eV per atom and volumes by 2% on average. Its competing phases and elements may have used any of our builds. Put on one zero, their energies agreed within 0.13 meV per atom in nine of ten, but about one magnetic run in fifty ended in another state."}, "notes": ["A learned potential took the relaxation's first steps, and DFT finished it. No distortion of lower symmetry was looked for, except any that an order of spins or orbitals brings, so the crystal may be unstable against one.", "The values with spin–orbit coupling rest on a further run, with no atom moved and the spins started along c. All the others leave it out. In our tests on six compounds, our DFT code and VASP differed by 0.01 eV per atom on average in the coupling's effect on the formation energy.", "The hull is built from a list of measured and predicted phases of these elements, in the same method. Most of those were relaxed by a learned potential and then loosely by DFT, which in a few left the potential's cell as it was.", "In our tests the cohesive energies of 22 transition metals missed by 0.4 eV per atom on average, and a compound carries its elements' errors in proportion.", "The states at the Fermi level are averaged over about 0.1 eV.", "A label such as Mn1 counts that element's sites, in the structure's order.", "The formation energy is relative to antiferromagnetic δ-Mn (lower in r²SCAN than its usual form), ferromagnetic fcc Ni and fcc Pt.", "Our list of phases has no other structure of this formula, so none was compared.", "r²SCAN can give a metal moments that are too large, or that the real one lacks, and can choose the wrong order."], "values": {"formation_energy_eV_per_atom": -0.404, "energy_above_hull_meV_per_atom": 8, "cohesive_energy_eV_per_atom": 5.56, "band_gap_eV": 0.0, "states_at_fermi_level_per_eV_per_atom": 0.85, "unenhanced_sommerfeld_coefficient_mJ_per_K2_per_mol_of_atoms": 1.99, "density_g_per_cm3": 18.0, "volume_Å3_per_atom": 14.79, "magnetic_order": "ferromagnetic", "kind_of_order_is_decided_in_this_method": true, "net_moment_μB_per_formula_unit": 15.39, "formation_energy_with_spin_orbit_eV_per_atom": -0.384, "band_gap_with_spin_orbit_eV": 0.0, "states_at_fermi_level_with_spin_orbit_per_eV_per_atom": 0.88, "dimensions_of_bonding": 3, "is_polar": false, "nearest_neighbours_Å": {"Ni–Pt": 2.73, "Pt–Pt": 2.73, "Mn–Pt": 2.75}, "neighbours": {"Mn1 and Mn2": "12 Pt at 2.75 to 2.77 Å [cuboctahedron]", "Ni": "12 Pt (8 at 2.73 and 4 at 2.75 Å) [cuboctahedron]", "Pt1, Pt3 and Pt4": "4 Mn at 2.75 to 2.77 Å and 8 Pt at 2.75 to 2.77 Å [cuboctahedron]", "Pt2": "8 Pt at 2.73 Å and 4 Ni at 2.75 Å [cuboctahedron]", "Pt5": "2 Ni at 2.73 Å, 8 Pt (2 at 2.73, 4 at 2.75 and 2 at 2.76 Å) and 2 Mn at 2.76 Å [cuboctahedron]"}, "shortest_distances_of_other_pairs_Å": {"Mn–Ni": 3.87, "Mn–Mn": 3.89, "Ni–Ni": 3.89}, "lowest_mixture_of_other_formulas": [{"formula": "MnPt3", "space_group": "Pm-3m", "share_of_atoms": 0.625, "formation_energy_eV_per_atom": -0.515, "structure_is_from": "the Materials Project"}, {"formula": "MnPt5", "space_group": "Cmmm", "share_of_atoms": 0.188, "formation_energy_eV_per_atom": -0.357, "structure_is_from": "Alexandria"}, {"formula": "NiPt2", "space_group": "I4/mmm", "share_of_atoms": 0.188, "formation_energy_eV_per_atom": -0.125, "structure_is_from": "Alexandria"}], "energy_above_that_mixture_meV_per_atom": 8}, "structure": {"cell": {"a": 3.894, "c": 15.602}, "sites": [["Mn", "1a", 0, 0, 0], ["Mn", "2g", 0, 0, 0.252], ["Ni", "1b", 0, 0, 0.5], ["Pt", "1c", 0.5, 0.5, 0], ["Pt", "1d", 0.5, 0.5, 0.5], ["Pt", "2h", 0.5, 0.5, 0.2518], ["Pt", "4i", 0, 0.5, 0.1259], ["Pt", "4i", 0, 0.5, 0.3773]], "relaxed_in": "r²SCAN", "before_relaxation": {"source": "a calculated one from the Alexandria database", "space_group": "P4/mmm", "cell": {"a": 3.914, "c": 15.751}, "sites": [["Mn", "1a", 0, 0, 0], ["Mn", "2g", 0, 0, 0.2519], ["Ni", "1b", 0, 0, 0.5], ["Pt", "1c", 0.5, 0.5, 0], ["Pt", "1d", 0.5, 0.5, 0.5], ["Pt", "2h", 0.5, 0.5, 0.2515], ["Pt", "4i", 0, 0.5, 0.1258], ["Pt", "4i", 0, 0.5, 0.3768]]}}, "notes_on_the_results": {"notes": ["The relaxed crystal is itself among the listed phases, one from Alexandria."]}, "run_times": {"relaxation_and_ground_state": ["The learned potential PET-OMat, first guess at the structure, which DFT may not use (16 atoms): 9 s on 4 vCPUs (AMD EPYC).", "Our DFT code, r²SCAN single point, 4 runs (16 atoms, spin-polarised): from 31 s (36 k-points) to 2.0 min (200 k-points, light settings) on 4 vCPUs, summing to 5.2 min.", "Our DFT code, r²SCAN single point, 11 runs (spin-polarised): from 18 s (16 atoms, 256 k-points, light settings) to 3.9 min (32 atoms, 128 k-points, light settings) on 16 vCPUs, summing to 15 min.", "Our DFT code, r²SCAN relaxation, 4 runs (spin-polarised, 4 steps): from 35 s (16 atoms, 196 k-points) to 96 s (16 atoms, 1,152 k-points) on 16 vCPUs, summing to 4.7 min.", "Our DFT code, r²SCAN single point (16 atoms, 196 k-points, spin-polarised, light settings): 1.9 min on 4 vCPUs (Intel Xeon).", "Our DFT code, r²SCAN single point, 5 runs (32 atoms, spin-polarised): from 50 s (100 k-points, light settings) to 7.5 min (576 k-points) on 16 vCPUs, summing to 13 min.", "Our DFT code, r²SCAN relaxation (32 atoms, 576 k-points, spin-polarised, 4 steps): 19 min on 16 vCPUs (AMD EPYC).", "Our DFT code, r²SCAN single point with band energies (16 atoms, 1,152 k-points, bands at 111 k-points, spin-polarised): 2.0 min on 16 vCPUs (Intel Xeon).", "Our DFT code, r²SCAN single point with density of states (16 atoms, 98 k-points, 784-point k-mesh for the density of states, spin-polarised): 24 s on 16 vCPUs (AMD EPYC).", "Our DFT code, r²SCAN+SOC single point with density of states (16 atoms, 98 k-points, 784-point k-mesh for the density of states): 98 s on 16 vCPUs (AMD EPYC).", "Together these used 15 vCPU-hours."]}}